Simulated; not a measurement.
{"formula": "CoIr6Ga5", "space_group": "Immm", "property": "Bader charges", "method": {"name": "r²SCAN, with Bader's analysis of the density", "program": "our DFT code", "known_error": "In our tests on over 100 crystals, our DFT code's and VASP's mean charges of an element differed by 0.01 e in the median, and by about 0.3 e at most, in perchlorates, where our DFT code's match a calculation with all the electrons."}, "notes": ["A Bader charge is not an oxidation state: in a salt it's usually smaller, and in an alloy it also counts how the atoms share the space.", "Our own script averages the atoms' charges, and gives any maximum of the density on a bond between two like atoms of a non-metal or metalloid to those atoms.", "Electrons between the atoms, as in an electride, count as an atom's unless the density has a maximum there.", "The values leave out spin–orbit coupling.", "The remaining notes are on the crystal's structure and ground state.", "r²SCAN can give a metal moments that are too large, or that the real one lacks, and can choose the wrong order."], "values": {"mean_charges_e": {"Co": 0.57, "Ir": -0.85, "Ga": 0.9}, "mean_basin_volumes_Å3": {"Co": 9.7, "Ir": 17.7, "Ga": 9.6}}, "structure": {"cell": {"a": 4.251, "b": 6.03, "c": 12.788}, "sites": [["Co", "2a", 0, 0, 0], ["Ir", "4h", 0, 0.2456, 0.5], ["Ir", "8l", 0, 0.252, 0.1683], ["Ga", "2d", 0.5, 0, 0.5], ["Ga", "4i", 0, 0, 0.3324], ["Ga", "4j", 0.5, 0, 0.1606]], "relaxed_in": "r²SCAN", "starting_structure": "a calculated one from the Alexandria database"}, "ground_state": {"method": "r²SCAN", "program": "our DFT code", "energy_above_hull_meV_per_atom": 0, "magnetic_order": "ferromagnetic"}, "run_times": {"this_property": ["Our DFT code, r²SCAN single point with Bader charges (12 atoms, 540 k-points, spin-polarised): 47 s on 16 vCPUs (AMD EPYC)."]}}